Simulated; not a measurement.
{"material": "amorphous Ga₂Mg₂O₅ on GaN", "family": "amorphous insulators on GaN and silicon carbide", "design": {"channel": "GaN", "host": "Mg", "guest": "Ga", "share": 0.5, "nitrogen": 0}, "what": "one cell of amorphous Ga₂Mg₂O₅", "formula": "Ga28Mg28O70", "method": "Quenched from the melt with the learned potential PET-MAD, which also gave the vibrations, and relaxed with its cell in r²SCAN (our DFT code). The gap with vibrations is from one snapshot, so its difference from the gap at rest is noisy. A gap is at Γ. It passes over one filled level for every 20 anions, and up to as many empty ones that are spread over fewer than ten atoms. The optical permittivity is from r²SCAN in VASP.", "check_against_measurements": {"summary": "Barriers for holes were compared with 18 photoemission values from three groups, mostly of simple oxides on GaN. A change of insulator within one group's values was 0.63 eV off, against 1.03 eV for predicting no change, but among the metal oxides alone it was hardly better than predicting no change. Barriers for electrons failed the same check (1.6 eV off, no better than no change), and oxynitrides, the interface's own dipole and the other properties are unchecked.", "properties": {"barrier for holes": {"bar": "missed, with an error in a change of 0.63 eV, where 0.5 was allowed and predicting no change gives 1.03", "least_change_taken_as_resolved": "0.65 eV"}}, "failed": {"barrier for electrons": "an error in a change of 1.63 eV, against a bar of 0.50 and 1.60 for predicting no change"}}, "caveats": ["The hybrid's gaps of these glasses can miss those of real films by about 2 eV either way. Silica's is 9.9 eV against a measured 8.9 (Afanas'ev and Stesmans, 2000), and MgO's barriers on GaN are 2.3 eV for holes and 0.1 for electrons, against a measured 1.2 and 2.8 (Supardan and colleagues, 2019)."], "caution": "Some of these results are doubtful; see the notes after them.", "quench_ps": 14.1, "partly_crystallised": false, "density_g_cm3": 4.082, "optical_permittivity_zz": 3.15, "gap_ev": {"r2scan": 2.927, "hse06": 4.017, "dielectric_dependent_pbe0": 5.413, "dielectric_dependent_pbe0_with_vibrations": 5.12}, "cations": {"Ga": {"anions_around": 4.5, "median_bond_angstrom": 1.887}, "Mg": {"anions_around": 4.679, "median_bond_angstrom": 2.029}}, "largest_force_left_ev_angstrom": 0.017, "structure_from_learned_potential": {"lattice_angstrom": [[11.565, 0.0, 0.0], [0.0, 11.565, 0.0], [0.0, 0.0, 11.565]], "sites_fractional": [["Mg", 0.2597, 0.4045, 0.4557], ["O", 0.3886, 0.1082, 0.3767], ["Mg", 0.502, 0.6974, 0.0979], ["O", 0.3682, 0.6541, 0.1953], ["Ga", 0.0238, 0.0707, 0.797], ["Mg", 0.5848, 0.4282, 0.1399], ["Mg", 0.1601, 0.4755, 0.9283], ["Ga", 0.0151, 0.8105, 0.6926], ["Ga", 0.4571, 0.9831, 0.1513], ["O", 0.1363, 0.8, 0.5832], ["O", 0.1866, 0.0096, 0.4555], ["O", 0.8799, 0.0124, 0.8467], ["Mg", 0.3334, 0.9304, 0.3989], ["Ga", 0.6522, 0.8201, 0.3965], ["O", 0.0531, 0.9863, 0.6687], ["Ga", 0.3746, 0.2544, 0.6809], ["O", 0.2357, 0.8043, 0.0002], ["Mg", 0.6956, 0.5894, 0.9343], ["O", 0.3914, 0.1291, 0.1113], ["Ga", 0.0263, 0.267, 0.3725], ["O", 0.7465, 0.8152, 0.2627], ["O", 0.9915, 0.2216, 0.7526], ["O", 0.5891, 0.0522, 0.2248], ["Ga", 0.8484, 0.8413, 0.9316], ["O", 0.6549, 0.5985, 0.6557], ["O", 0.2744, 0.3188, 0.2248], ["Ga", 0.3937, 0.6564, 0.3614], ["O", 0.722, 0.937, 0.9769], ["O", 0.2851, 0.5617, 0.8476], ["O", 0.1782, 0.4728, 0.5936], ["O", 0.369, 0.9028, 0.5716], ["Ga", 0.295, 0.7636, 0.5999], ["Mg", 0.0091, 0.5248, 0.5323], ["O", 0.5628, 0.4567, 0.5234], ["O", 0.5446, 0.6932, 0.3889], ["O", 0.4667, 0.6933, 0.9275], ["Ga", 0.8814, 0.2507, 0.1156], ["Mg", 0.5192, 0.9537, 0.6169], ["O", 0.517, 0.3028, 0.2787], ["O", 0.7976, 0.1053, 0.1196], ["O", 0.8441, 0.5098, 0.9202], ["O", 0.0166, 0.6425, 0.4135], ["Ga", 0.938, 0.5229, 0.0477], ["O", 0.392, 0.2104, 0.8653], ["Mg", 0.7375, 0.6447, 0.228], ["Mg", 0.0191, 0.0053, 0.4865], ["O", 0.0233, 0.2285, 0.213], ["O", 0.5093, 0.1293, 0.6754], ["Mg", 0.2746, 0.9417, 0.8978], ["O", 0.2854, 0.7581, 0.4131], ["Mg", 0.729, 0.745, 0.6879], ["O", 0.5432, 0.8608, 0.0924], ["Ga", 0.0487, 0.5865, 0.2678], ["O", 0.733, 0.7377, 0.5046], ["Ga", 0.7719, 0.0909, 0.9568], ["Ga", 0.3828, 0.2071, 0.2505], ["Mg", 0.5819, 0.8526, 0.9094], ["O", 0.5841, 0.2893, 0.0443], ["O", 0.3439, 0.9123, 0.232], ["O", 0.4285, 0.4099, 0.7226], ["O", 0.921, 0.8299, 0.0719], ["O", 0.6227, 0.2158, 0.4756], ["O", 0.9562, 0.3725, 0.5955], ["Ga", 0.2672, 0.1507, 0.4819], ["Ga", 0.6469, 0.2039, 0.6319], ["O", 0.0576, 0.6011, 0.9808], ["O", 0.5971, 0.4726, 0.8669], ["Ga", 0.3151, 0.7206, 0.8814], ["Mg", 0.6538, 0.2033, 0.1727], ["O", 0.9933, 0.4232, 0.3668], ["O", 0.4154, 0.4528, 0.0721], ["O", 0.169, 0.2662, 0.4375], ["Mg", 0.0672, 0.7633, 0.0154], ["Mg", 0.4154, 0.2798, 0.0257], ["O", 0.9514, 0.1605, 0.4671], ["Ga", 0.6458, 0.5924, 0.4891], ["Ga", 0.2296, 0.2151, 0.8781], ["Ga", 0.1305, 0.3302, 0.1411], ["O", 0.1538, 0.4947, 0.1815], ["O", 0.9908, 0.7878, 0.851], ["O", 0.826, 0.2471, 0.9528], ["O", 0.2145, 0.3199, 0.9972], ["Mg", 0.8387, 0.4396, 0.3056], ["O", 0.683, 0.3305, 0.715], ["O", 0.2798, 0.1276, 0.641], ["Ga", 0.5885, 0.4617, 0.6974], ["Mg", 0.2586, 0.7835, 0.1726], ["O", 0.8994, 0.5733, 0.193], ["Ga", 0.5195, 0.3349, 0.4388], ["Mg", 0.1167, 0.7817, 0.4071], ["O", 0.7858, 0.1213, 0.6382], ["O", 0.7284, 0.5433, 0.3618], ["O", 0.3527, 0.502, 0.3579], ["Mg", 0.2193, 0.9697, 0.6277], ["O", 0.5856, 0.9441, 0.4611], ["O", 0.7707, 0.3309, 0.2007], ["O", 0.3724, 0.6313, 0.6141], ["O", 0.1598, 0.0727, 0.8849], ["O", 0.7411, 0.738, 0.8668], ["O", 0.0433, 0.4531, 0.8085], ["O", 0.9526, 0.6536, 0.6489], ["O", 0.969, 0.873, 0.3988], ["Ga", 0.0898, 0.3633, 0.6875], ["Ga", 0.7833, 0.9795, 0.7121], ["Ga", 0.3194, 0.4881, 0.1985], ["O", 0.0965, 0.7426, 0.2191], ["Mg", 0.5629, 0.0867, 0.3866], ["O", 0.2693, 0.822, 0.7684], ["O", 0.642, 0.9061, 0.7259], ["O", 0.6495, 0.1384, 0.8628], ["O", 0.2261, 0.3142, 0.7533], ["O", 0.3797, 0.2965, 0.5174], ["O", 0.6381, 0.5907, 0.1026], ["O", 0.8643, 0.8611, 0.6445], ["Ga", 0.9078, 0.2226, 0.607], ["Ga", 0.3064, 0.5123, 0.689], ["O", 0.4429, 0.9609, 0.8876], ["Mg", 0.9326, 0.8304, 0.2392], ["Ga", 0.5028, 0.0941, 0.8385], ["Mg", 0.6648, 0.3114, 0.8955], ["Mg", 0.96, 0.6055, 0.8172], ["Mg", 0.8986, 0.7499, 0.5005], ["Mg", 0.4447, 0.518, 0.9125], ["Mg", 0.697, 0.9373, 0.1467], ["Mg", 0.9251, 0.3532, 0.875], ["O", 0.9909, 0.3691, 0.0482]]}, "structure_after_r2scan": {"lattice_angstrom": [[11.518, 0.026, 0.088], [0.026, 11.746, -0.075], [0.088, -0.075, 11.283]], "sites_fractional": [["Mg", 0.2505, 0.3919, 0.434], ["O", 0.3831, 0.1083, 0.375], ["Mg", 0.5079, 0.6945, 0.1033], ["O", 0.3714, 0.6535, 0.1953], ["Ga", 0.0249, 0.0715, 0.7967], ["Mg", 0.5901, 0.4263, 0.1358], ["Mg", 0.1653, 0.4733, 0.9209], ["Ga", 0.0099, 0.8116, 0.6926], ["Ga", 0.4556, 0.9882, 0.1232], ["O", 0.1453, 0.7982, 0.5945], ["O", 0.18, 0.0113, 0.4508], ["O", 0.8831, 0.0144, 0.8507], ["Mg", 0.3267, 0.936, 0.383], ["Ga", 0.6468, 0.8175, 0.3991], ["O", 0.0495, 0.9836, 0.6659], ["Ga", 0.3716, 0.2539, 0.6819], ["O", 0.2354, 0.8002, 0.0057], ["Mg", 0.6964, 0.5872, 0.9319], ["O", 0.3851, 0.1408, 0.104], ["Ga", 0.0227, 0.2646, 0.3769], ["O", 0.7487, 0.8133, 0.267], ["O", 0.9948, 0.2186, 0.7485], ["O", 0.5834, 0.056, 0.211], ["Ga", 0.8494, 0.8414, 0.9343], ["O", 0.6491, 0.5981, 0.663], ["O", 0.2606, 0.3176, 0.2538], ["Ga", 0.3875, 0.6554, 0.3793], ["O", 0.7245, 0.9414, 0.9799], ["O", 0.287, 0.5671, 0.8359], ["O", 0.181, 0.4706, 0.5843], ["O", 0.3675, 0.9017, 0.5618], ["Ga", 0.3033, 0.7708, 0.6195], ["Mg", 0.0084, 0.5212, 0.5299], ["O", 0.5696, 0.4542, 0.5189], ["O", 0.5431, 0.6897, 0.3898], ["O", 0.4718, 0.6871, 0.9295], ["Ga", 0.8827, 0.2564, 0.1159], ["Mg", 0.5164, 0.9549, 0.6134], ["O", 0.5125, 0.3033, 0.2747], ["O", 0.8014, 0.1139, 0.1249], ["O", 0.8465, 0.5097, 0.9133], ["O", 0.0205, 0.6405, 0.4128], ["Ga", 0.9399, 0.5209, 0.0425], ["O", 0.3945, 0.212, 0.8589], ["Mg", 0.7424, 0.6452, 0.2287], ["Mg", 0.0109, 0.0078, 0.4847], ["O", 0.024, 0.2295, 0.2132], ["O", 0.5103, 0.1209, 0.6762], ["Mg", 0.2752, 0.9417, 0.9147], ["O", 0.2796, 0.7698, 0.3805], ["Mg", 0.7199, 0.7471, 0.6954], ["O", 0.5496, 0.8531, 0.0985], ["Ga", 0.0527, 0.5938, 0.2605], ["O", 0.7231, 0.7431, 0.5152], ["Ga", 0.7762, 0.0933, 0.9612], ["Ga", 0.3767, 0.2089, 0.2489], ["Mg", 0.5868, 0.8508, 0.9177], ["O", 0.5868, 0.2874, 0.0402], ["O", 0.3382, 0.9273, 0.2099], ["O", 0.4284, 0.4156, 0.72], ["O", 0.9198, 0.8315, 0.0762], ["O", 0.6175, 0.2118, 0.4695], ["O", 0.9499, 0.3708, 0.5966], ["Ga", 0.2618, 0.1492, 0.4837], ["Ga", 0.6455, 0.1951, 0.6272], ["O", 0.0612, 0.5995, 0.9767], ["O", 0.6011, 0.4659, 0.8679], ["Ga", 0.3197, 0.7174, 0.8917], ["Mg", 0.6532, 0.2066, 0.1737], ["O", 0.9986, 0.4194, 0.3665], ["O", 0.4155, 0.4504, 0.0695], ["O", 0.1514, 0.2614, 0.4722], ["Mg", 0.0675, 0.7589, 0.024], ["Mg", 0.4191, 0.284, 0.0211], ["O", 0.9389, 0.1586, 0.4624], ["Ga", 0.6445, 0.5948, 0.4932], ["Ga", 0.23, 0.2128, 0.8814], ["Ga", 0.1315, 0.3343, 0.1468], ["O", 0.1588, 0.4972, 0.1788], ["O", 0.9923, 0.7862, 0.8539], ["O", 0.8301, 0.2486, 0.9492], ["O", 0.219, 0.3207, 0.0012], ["Mg", 0.8438, 0.4435, 0.3069], ["O", 0.6843, 0.3233, 0.7075], ["O", 0.2832, 0.1219, 0.6432], ["Ga", 0.5932, 0.4557, 0.6952], ["Mg", 0.2623, 0.7835, 0.1871], ["O", 0.9028, 0.5735, 0.1913], ["Ga", 0.5172, 0.3332, 0.4378], ["Mg", 0.1161, 0.7798, 0.4176], ["O", 0.7842, 0.1144, 0.6372], ["O", 0.7472, 0.5567, 0.3735], ["O", 0.3511, 0.5036, 0.3604], ["Mg", 0.2157, 0.9713, 0.6207], ["O", 0.5861, 0.9472, 0.4561], ["O", 0.7678, 0.3394, 0.2004], ["O", 0.3671, 0.635, 0.5823], ["O", 0.1612, 0.0718, 0.8867], ["O", 0.7366, 0.7397, 0.875], ["O", 0.0487, 0.4504, 0.8002], ["O", 0.9537, 0.6544, 0.6457], ["O", 0.9672, 0.8672, 0.4091], ["Ga", 0.0952, 0.3573, 0.6742], ["Ga", 0.7762, 0.98, 0.7207], ["Ga", 0.3231, 0.4993, 0.197], ["O", 0.0923, 0.7441, 0.2125], ["Mg", 0.5562, 0.0844, 0.3786], ["O", 0.2983, 0.8264, 0.7778], ["O", 0.6316, 0.9072, 0.7341], ["O", 0.6548, 0.1341, 0.8608], ["O", 0.2259, 0.3102, 0.7538], ["O", 0.3755, 0.2974, 0.5163], ["O", 0.6419, 0.5864, 0.1059], ["O", 0.8564, 0.858, 0.6566], ["Ga", 0.9018, 0.2225, 0.6085], ["Ga", 0.3115, 0.5155, 0.6706], ["O", 0.4453, 0.9753, 0.929], ["Mg", 0.9324, 0.8314, 0.2446], ["Ga", 0.5057, 0.0935, 0.8444], ["Mg", 0.6706, 0.3072, 0.891], ["Mg", 0.968, 0.6028, 0.8132], ["Mg", 0.8902, 0.7411, 0.5001], ["Mg", 0.4459, 0.5154, 0.9045], ["Mg", 0.694, 0.9339, 0.1519], ["Mg", 0.929, 0.3531, 0.8672], ["O", 0.9935, 0.3708, 0.0479]]}, "notes_on_the_results": {"known_limit": "Against 12 measured cases on GaN and SiC, ten of this method's conduction edges were within about 0.8 eV, as often high as low. MgO's was about 3 eV too low, and that of an oxide of Al and Ti 1.5 eV too high. So a change in the barrier for electrons between insulators was no better than predicting none. "}, "run_times": ["r²SCAN and HSE06 on the channel's crystal in our DFT code (4 atoms): 11 s on 16 vCPUs (Intel Xeon).", "melt, quench and vibrations of the glass with PET-MAD, 6 runs (126 atoms): 2,463 to 2,593 s each on 4 vCPUs (AMD EPYC).", "r²SCAN relaxation of the glass in our DFT code, 6 runs (126 atoms): 100 to 519 s each on 16 vCPUs (AMD EPYC).", "levels of the glass in our DFT code, once with HSE06 and twice with dielectric-dependent PBE0, 6 runs (126 atoms): 366 to 614 s each on 16 vCPUs (AMD EPYC, Intel Xeon).", "melt and quench of the insulator on the channel with PET-MAD, 10 runs (312 atoms): 720 to 2,148 s each on 16 vCPUs (AMD EPYC, Intel Xeon).", "r²SCAN relaxation of the stack in our DFT code, 10 runs (402 atoms): 338 to 691 s each on 16 vCPUs (AMD EPYC, Intel Xeon)."]}